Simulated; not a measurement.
{"formula": "TiAu2", "space_group": "I4/mmm", "property": "relaxed structure and ground state", "method": {"name": "AM05", "program": "VASP 6.6.1", "in_general": "The crystal is relaxed with density functional theory in VASP, a plane-wave PAW code, using AM05, a GGA functional, with spin. DFT starts from a learned potential's guess (PET-MAD or PET-OMat) where that lies near the starting structure, and from the starting structure too where the guess goes far. A few collinear magnetic orders are tried wherever a moment survives, and the relaxation keeps the starting symmetry unless such an order lowers it. All this is at 0 K, for perfectly ordered crystals, without zero-point energy, spin–orbit coupling, a Hubbard U or long-range dispersion forces. VASP gives the energies, forces and stresses, and our own optimiser moves the atoms and the cell, with the stress corrected for the finite cutoff."}, "structure": {"cell": {"a": 3.408, "c": 8.453}, "sites": [["Ti", "2a", 0, 0, 0], ["Au", "4e", 0, 0, 0.3349]], "relaxed_in": "AM05", "starting_structure": "a calculated one from the Materials Project", "before_relaxation": {"space_group": "I4/mmm", "cell": {"a": 3.437, "c": 8.579}, "sites": [["Ti", "2a", 0, 0, 0], ["Au", "4e", 0, 0, 0.3356]]}}, "values": {"volume_Å3_per_atom": 16.36, "density_g_per_cm3": 14.94, "formation_energy_eV_per_atom": -0.468, "band_gap_eV": 0.0, "magnetic_order": "none"}, "notes_on_the_results": {"notes": ["Relaxed TiAu₂: space group I4/mmm, 3 atoms in the primitive cell, 16.36 Å³ per atom, 14.94 g/cm³", "Neighbours: Ti has 10 Au (8 at 2.78 and 2 at 2.83 Å) and 4 Ti at 3.41 Å. Au has 5 Ti (4 at 2.78 and 1 at 2.83 Å) and 5 Au (1 at 2.79 and 4 at 2.80 Å).", "Formation energy: −0.468 eV per atom, from ω-Ti (space group P6/mmm; AM05 puts this form 16 meV per atom lower than hcp Ti) and fcc Au (space group Fm-3m).", "Magnetism: no moments. No lower state came from starting with parallel spins. The first, coarse run had moments, which died in the relaxation.", "Band gap (AM05): none, so it is a metal. The density of states at the Fermi level, averaged over about 0.1 eV, is 0.69 per eV per atom."]}, "run_times": {"this_calculation": ["VASP, AM05 single point, 3 runs (3 atoms, light settings): from 14 s (128 k-points, spin-polarised) to 31 s (512 k-points, spin-polarised) on 16 vCPUs, summing to 71 s.", "The learned potential PET-OMat, finite-difference Hessian to precondition DFT's relaxation, 3 runs (3 atoms): 10 to 11 s each on 4 vCPUs (AMD EPYC), summing to 32 s.", "VASP, AM05 relaxation, 3 runs (3 atoms, 3 steps): from 81 s (2,304 k-points) to 2.1 min (400 k-points, spin-polarised) on 16 vCPUs (AMD EPYC), summing to 5.5 min.", "VASP, AM05 single point with band energies (3 atoms, 864 k-points, bands at 187 k-points): 39 s on 16 vCPUs (AMD EPYC).", "Together these used 2.0 vCPU-hours."]}}